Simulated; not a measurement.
{"formula": "ZrCoBi", "space_group": "F-43m", "property": "lattice thermal conductivity", "of": {"temperature_K": 300}, "method": {"name": "the phonons' Boltzmann equation with three-phonon, four-phonon and isotope scattering, and wave-like tunnelling between branches, on forces from r²SCAN", "program": "The DFT code, phono3py 4.13 and FourPhonon 1.3, with our own scripts for the force constants", "known_error": "In our test of r²SCAN near 300 K on 44 crystals that are bonded in three dimensions, it lay typically 13% above single crystals' measured values and 50% above polycrystals', and one in ten was off by a factor of 2."}, "notes": ["The crystal is taken as perfectly ordered, and any mixing of its elements on one kind of site, as in a solid solution, would usually lower the conductivity, and greatly if their masses differ widely.", "The conductivity is a mean over directions, for the perfect lattice as it is at 0 K, whether or not that survives to this temperature.", "The force constants were fitted to the forces in 78 randomly displaced supercells, with Born charges found by perturbation theory with r²SCAN.", "The strongest bonds set the cubic forces' share, which says little of a loosely held atom.", "The carriers' medians are weighted by the heat that each mode carries, and that of the free path needn't be the product of the other two. These medians follow whichever modes still carry the heat, so more scattering can raise them.", "Branches are counted from the lowest at each wavevector.", "The phonons' mesh has 4,913 wavevectors, and a listed mode's share of the heat is that of all its equivalent wavevectors together. The modes nearest Γ also stand for the longer waves that the mesh misses, so their shares, and those of the lowest frequencies, depend on the mesh.", "The grains' walls are taken to scatter every phonon.", "Wavevectors q are in the reciprocal axes of the conventional cell.", "The vibrations are calculated without spin–orbit coupling, which can shift them with such heavy atoms."], "caution": "The crystal's structure or ground state is in some doubt; see the notes after the results.", "values": {"conductivity_W_per_m_K": 17, "isotopically_pure_conductivity_W_per_m_K": 17, "conductivity_in_100_nm_grains_W_per_m_K": 10, "frequency_below_which_heat_is_carried_in_100_nm_grains_cm-1": {"50%": 83, "90%": 177}, "percent_of_heat_by_the_lowest_three_branches_in_100_nm_grains": 84, "lattice_thermal_diffusivity_mm2_per_s": 8.6, "isochoric_heat_capacity_MJ_per_m3_K": 1.99, "heat_carriers": {"median_free_path_nm": 60, "median_speed_km_per_s": 2.4, "median_lifetime_ps": 23, "percent_of_heat_capacity_that_carries_half_the_heat": 3.5}, "frequency_below_which_heat_is_carried_cm-1": {"50%": 71, "90%": 162}, "percent_of_heat_by_frequency_cm-1": {"0 to 40": 18, "40 to 60": 17, "60 to 80": 24, "80 to 100": 23, "100 to 120": 7, "120 to 140": 0, "140 to 160": 0, "160 to 180": 4, "180 to 200": 3, "over 200": 3}, "percent_of_heat_by_branch": {"1": 26, "2": 32, "3": 31, "4": 4, "5": 2, "6": 2, "7 to 9": 3}, "modes_that_carry_the_most_heat": [{"branch": 3, "at": "q = (1/17, 1/17, 1/17)", "equivalent_wavevectors": 8, "frequency_cm-1": 25, "speed_km_per_s": 4.5, "lifetime_ps": 160, "percent_of_heat": 4.0}, {"branch": 3, "at": "q = (3/17, 1/17, 1/17)", "equivalent_wavevectors": 24, "frequency_cm-1": 50, "speed_km_per_s": 4.7, "lifetime_ps": 42, "percent_of_heat": 2.4}, {"branch": 3, "at": "q = (2/17, 0, 0)", "equivalent_wavevectors": 6, "frequency_cm-1": 32, "speed_km_per_s": 5.0, "lifetime_ps": 94, "percent_of_heat": 1.9}, {"branch": 3, "at": "q = (2/17, 2/17, 0)", "equivalent_wavevectors": 12, "frequency_cm-1": 41, "speed_km_per_s": 4.5, "lifetime_ps": 55, "percent_of_heat": 1.5}, {"branch": 3, "at": "q = (5/17, 3/17, 1/17)", "equivalent_wavevectors": 48, "frequency_cm-1": 84, "speed_km_per_s": 3.9, "lifetime_ps": 22, "percent_of_heat": 1.5}, {"branch": 3, "at": "q = (3/17, 3/17, 1/17)", "equivalent_wavevectors": 24, "frequency_cm-1": 62, "speed_km_per_s": 4.1, "lifetime_ps": 37, "percent_of_heat": 1.5}, {"branch": 2, "at": "q = (5/17, 3/17, 1/17)", "equivalent_wavevectors": 48, "frequency_cm-1": 53, "speed_km_per_s": 3.0, "lifetime_ps": 35, "percent_of_heat": 1.4}, {"branch": 3, "at": "q = (4/17, 2/17, 0)", "equivalent_wavevectors": 24, "frequency_cm-1": 66, "speed_km_per_s": 4.4, "lifetime_ps": 31, "percent_of_heat": 1.4}], "heat_capacity_weighted_anharmonic_linewidth_percent_of_frequency": 0.5, "cubic_forces_at_classical_thermal_displacements_percent_of_harmonic": 12, "four_phonon_percent_of_heat_carrying_phonons_scattering": 4, "tunnelling_percent_of_conductivity": 0}, "structure": {"cell": {"a": 6.184}, "sites": [["Zr", "4a", 0, 0, 0], ["Co", "4c", 0.25, 0.25, 0.25], ["Bi", "4b", 0.5, 0.5, 0.5]], "relaxed_in": "r²SCAN", "starting_structure": "a calculated one from the Materials Project"}, "measured": ["The measured thermal conductivity of the lattice is about 9 W/(m K), at room temperature, by the laser flash method, on a hot-pressed polycrystal (Zhu et al., Nature Communications, 2018).", "Defects scatter too, so a real sample's value tends to lie below a perfect crystal's."], "ground_state": {"method": "r²SCAN", "program": "dft", "energy_above_hull_meV_per_atom": 0, "magnetic_order": "none"}, "notes_on_the_results": {"notes": ["The conductivity would be 4% higher without four-phonon scattering, and 2% lower in the relaxation-time approximation.", "Our own correction for the longest sound waves, which phono3py's mesh samples poorly, gives 5% of the conductivity.", "By the fitted force constants, the lowest optical mode at Γ is 176 cm⁻¹, with 46% of its kinetic energy on Zr, 41% on Bi and 13% on Co; and the lowest mode of the waves that double the cell, at X, is 75 cm⁻¹, moving the atoms mostly along the wavevector, with 71% of its kinetic energy on Bi and 29% on Zr.", "A separate calculation of its harmonic spectrum, by frozen waves, found no imaginary mode at its own wavevectors.", "The remaining notes are on the crystal's structure and ground state.", "Spin–orbit coupling narrows the gap in r²SCAN little, if at all. In our tests on such compounds of Pb, Bi or Po, that gap was typically 20 to 30% narrower than HSE06's, which may itself be too wide."]}, "run_times": {"this_property": ["Drawing of randomly displaced supercells: 1 s on 4 vCPUs (AMD EPYC).", "r²SCAN single point, 76 runs: from 12 s (18 atoms, 18 k-points) to 48 s (24 atoms, 24 k-points) on 4 vCPUs (AMD EPYC), summing to 38 min.", "r²SCAN single point, 6 runs (30 atoms): from 15 s (18 k-points) to 25 s (3×3×3 k-mesh) on 16 vCPUs (AMD EPYC), summing to 2.1 min.", "r²SCAN DFPT permittivity and Born charges with their ground state (3 atoms, 6×6×6 k-mesh, further k-points of its own for the field's response): 10 s on 4 vCPUs (AMD EPYC).", "phono3py and FourPhonon, phonon Boltzmann transport with three-phonon scattering and randomly sampled four-phonon processes, after a fit of force constants to given forces (3 atoms, 4,913 three-phonon q-points): 60 s on 16 vCPUs (Intel Xeon).", "Together these used 3.4 vCPU-hours."]}}